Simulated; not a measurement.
{"formula": "MgRhZn6", "space_group": "P6/mmm", "property": "optical response and colour of a metal", "method": {"name": "r²SCAN", "program": "dft", "known_error": "In our tests on 21 metals, its reflectance near 633 nm missed the measured one by 4 percentage points in the median, but by 19 to 28 in copper, TiN and AuAl₂, and in an earlier test by 38 in VN."}, "notes": ["The spectrum is that of independent particles, without local fields or spin–orbit coupling. The free electrons' damping isn't calculated, but taken as 0.1 eV. The transitions between bands are smeared by 0.1 eV, and their lifetimes, which would smooth peaks and dips, are left out.", "A reflectance is a flat surface's at normal incidence, and the colour is that of its mirror reflection in daylight. They and ε are means over polarisations. The film is free-standing and has that mean ε, and the sunlight is AM1.5G. The sphere is far smaller than the wavelength, and a value for a range is a mean over photon energy.", "The lowest plasmon is taken as the first energy at which ε₁ rises through zero with an ε₂ under 2, or under 5 if that zero is sharp. The strongest peak of energy loss can lie far higher. Over 8 eV ε₁ often grazes zero, so the plasmon can be many eV wide, and another zero could have counted. Its energy hasn't been tested against measurement."], "values": {"unscreened_plasma_energy_of_free_electrons_eV": 5.03, "least_unscreened_plasma_energy_over_polarisations_eV": 4.81, "polarisation_of_plasmon_and_onset": "along c", "lowest_plasmon_eV": 13.45, "interband_onset_eV": null, "reflectance_percent": {"450 nm": 65, "550 nm": 64, "633 nm": 64, "650 nm": 64}, "permittivity_at_633_nm": {"ε1": -6.6, "ε2": 30}, "interband_ε2": {"0.5 eV": 22, "0.75 eV": 38, "1 eV": 44, "1.25 eV": 39, "1.5 eV": 41, "2 eV": 29, "3 eV": 17, "5 eV": 5.8}, "plasmonic_quality_−ε1/ε2_at_633_nm": 0.22, "colour_CIELAB": {"L*": 84, "a*": 0, "b*": 0, "C*": 0}, "sunlight_absorbed_by_an_opaque_piece_percent": 35, "daylight_through_a_10_nm_film_percent": 16, "width_of_hyperbolic_range_eV": 0.0, "absorption_of_a_small_sphere_in_water_um2_per_um3": {"400 to 700 nm": 11, "700 to 1350 nm": 3.7}, "mean_interband_ε2_from_800_to_2500_nm": 38}, "structure": {"cell": {"a": 4.993, "c": 5.485}, "sites": [["Mg", "1a", 0, 0, 0], ["Rh", "1b", 0, 0, 0.5], ["Zn", "6i", 0.5, 0, 0.267]], "relaxed_in": "r²SCAN", "starting_structure": "a calculated one from the Alexandria database"}, "ground_state": {"method": "r²SCAN", "program": "dft", "energy_above_hull_meV_per_atom": 99, "magnetic_order": "none"}, "notes_on_the_results": {"notes": ["The free electrons' plasma energy is 5.03 eV (4.8 across c and 5.4 along c). The plasmon is given for light polarised along c, where the crystal conducts best. That polarisation's ε₁ first rises through zero at 0.70 eV, but with an ε₂ of 48 that is too damped to count as a plasmon. The lowest zero that is sharp, or has little loss, is the plasmon at 13.45 eV.", "Up to 8 eV, the mean ε₂ of the transitions between bands has a local peak of 46 at 0.9 eV. For light polarised along c, the ε₂ of the transitions between bands is already over 1 at 0.3 eV, the lowest energy that is looked at, so no onset is given. A clear window, in which it stays under 1 just above the plasmon, is looked for only where the plasmon lies under 5 eV.", "At 633 nm, by axis, ε is 1.6 + 29i across c and −23 + 33i along c. Depending on the polarisation, it reflects 59% across c and 75% along c, a contrast of 16 points.", "The absorption of a small sphere of it in water has no strong, clear peak between 0.5 and 5 eV, but rises to 79 μm² per μm³ by 5 eV. The sphere's plasmon needs ε₁ near −3.5 and a small ε₂.", "From 1.57 eV to 2.11 eV, ε₁ is negative for one polarisation and positive for another, and that is the widest of several such stretches. But to count as hyperbolic it has to be larger in size than ε₂ in both, and no such range is 0.05 eV wide. Within that stretch it comes nearest at 1.76 eV, where ε is 3.3 + 29i across c and −22 + 45i along c."]}, "run_times": {"this_property": ["r²SCAN single point with independent-particle optics (8 atoms, 648 k-points, 93 bands, k·p interpolation between the k-points): 72 s on 4 vCPUs (Intel Xeon)."]}}